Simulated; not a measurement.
{"formula": "SrCa2Ag", "space_group": "P4/mmm", "property": "relaxed structure and formation energy", "method": {"name": "r²SCAN", "program": "dft", "known_error": "On alloys and other crystals with few anions or none in our tests, it missed measured formation enthalpies by 0.05 eV per atom and volumes by 1.5% on average. Its competing phases and elements may have used any of our builds. Put on one zero, their energies agreed within 0.13 meV per atom in nine of ten, but about one magnetic run in fifty ended in another state."}, "notes": ["A learned potential took the relaxation's first steps, and DFT finished it. No distortion of lower symmetry was looked for, except any that an order of spins or orbitals brings, so the crystal may be unstable against one.", "In our tests the cohesive energies of 22 transition metals missed by 0.4 eV per atom on average, and a compound carries its elements' errors in proportion.", "The states at the Fermi level are averaged over about 0.1 eV."], "values": {"formation_energy_eV_per_atom": null, "cohesive_energy_eV_per_atom": 2.34, "band_gap_eV": 0.0, "states_at_fermi_level_per_eV_per_atom": 0.49, "unenhanced_sommerfeld_coefficient_mJ_per_K2_per_mol_of_atoms": 1.14, "density_g_per_cm3": 3.16, "volume_Å3_per_atom": 36.25, "magnetic_order": "antiferromagnetic", "kind_of_order_is_decided_in_this_method": false, "net_moment_μB_per_formula_unit": 0.0, "dimensions_of_bonding": 3, "is_polar": false, "nearest_neighbours_Å": {"Ca–Ag": 3.22, "Sr–Sr": 3.82}, "neighbours": {"Sr": "4 Sr at 3.82 Å and 8 Ca at 4.20 Å [cuboctahedron]", "Ca": "4 Ag at 3.22 Å, 5 Ca (1 at 3.51 and 4 at 3.82 Å) and 4 Sr at 4.20 Å", "Ag": "8 Ca at 3.22 Å [cube]"}, "shortest_distances_of_other_pairs_Å": {"Ag–Ag": 3.82}, "energy_above_hull_meV_per_atom": null}, "structure": {"cell": {"a": 3.816, "c": 9.957}, "sites": [["Sr", "1a", 0, 0, 0], ["Ca", "2h", 0.5, 0.5, 0.3238], ["Ag", "1b", 0, 0, 0.5]], "relaxed_in": "r²SCAN", "before_relaxation": {"source": "a calculated one from the Alexandria database", "space_group": "P4/mmm", "cell": {"a": 3.861, "c": 9.716}, "sites": [["Sr", "1a", 0, 0, 0], ["Ca", "2h", 0.5, 0.5, 0.3184], ["Ag", "1b", 0, 0, 0.5]]}}, "notes_on_the_results": {"notes": ["The energy above the hull has no value, since the competing phases weren't searched for spins that no one atom holds, which could lower them too. Nor were the elements, so the formation energy, which such spins could change by much of its size, has no value either. Another structure of this formula, one from Alexandria in space group Cmcm, lies 38 meV per atom below the crystal's state without spin.", "The magnetic order is undecided, since the lowest states are too close to rank with confidence. The spin density's absolute value adds up to 1.20 μB per formula unit, and the moments within atomic spheres, without their signs, to 0.04. Before it's relaxed, this state lies 8.6 meV per atom below the one without spin. DFT often gives a metal weak moments that the real one lacks, so this one's may not be real."]}, "run_times": {"relaxation_and_ground_state": ["The learned potential PET-MAD, first guess at the structure, which DFT may not use (4 atoms): 11 s on 4 vCPUs (AMD EPYC).", "r²SCAN single point, 3 runs (4 atoms): from 6 s (256 k-points, light settings) to 14 s (256 k-points, spin-polarised, light settings) on 4 vCPUs (Intel Xeon), summing to 34 s.", "r²SCAN relaxation (4 atoms, 256 k-points, 5 steps): 16 s on 4 vCPUs (Intel Xeon).", "r²SCAN relaxation (4 atoms, 1,440 k-points, 4 steps): 12 s on 16 vCPUs (Intel Xeon).", "r²SCAN single point, 13 runs: from 5 s (4 atoms, 128 k-points, light settings) to 2.8 min (4 atoms, 1,440 k-points, spin-polarised) on 4 vCPUs (Intel Xeon), summing to 8.5 min.", "r²SCAN relaxation (4 atoms, 1,440 k-points, spin-polarised, 5 steps): 3.9 min on 4 vCPUs (Intel Xeon).", "r²SCAN single point with band energies (4 atoms, 1,440 k-points, bands at 160 k-points, spin-polarised): 4.1 min on 4 vCPUs (Intel Xeon).", "Together these used 73 vCPU-minutes."]}}